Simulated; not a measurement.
{"formula": "SrAgGe2O6", "space_group": "C2/c", "property": "band gap and magnetic moments under pressure", "method": {"name": "r²SCAN, from cells of slightly less and more volume with the shape and atoms relaxed, at 0 K", "program": "dft", "known_error": "In our tests of r²SCAN on nine mostly stiff crystals without moments, the gap's dE/d ln V was on average 1.0 eV from the measured one and its dE/dP 7 meV per GPa, though a soft crystal's error per GPa can be many times that, and those tests say nothing of a magnet's slopes."}, "notes": ["The remaining notes are on the crystal's structure and ground state.", "r²SCAN can choose the wrong magnetic order, or give one to a crystal that really has none."], "caution": "The crystal's structure or ground state is in some doubt; see the notes after the results.", "structure": {"cell": {"a": 11.08, "b": 10.183, "c": 5.785, "beta": 110.58}, "sites": [["Ag", "4e", 0, 0.2261, 0.25], ["Sr", "4e", 0, 0.6108, 0.25], ["Ge", "8f", 0.2085, 0.0815, 0.6715], ["O", "8f", 0.1245, 0.2293, 0.6195], ["O", "8f", 0.1256, 0.4113, 0.1928], ["O", "8f", 0.1499, 0.0164, 0.3655]], "relaxed_in": "r²SCAN", "starting_structure": "a calculated one from the Alexandria database"}, "values": {"gap_slope_with_pressure_meV_per_GPa": null, "gap_slope_with_log_volume_eV": null, "least_direct_gap_slope_with_log_volume_eV": null, "log_moment_slope_with_log_volume": null, "hydrostatic_bulk_modulus_GPa": null}, "ground_state": {"method": "r²SCAN", "program": "dft", "energy_above_hull_meV_per_atom": 94, "band_gap_eV": 0.71, "magnetic_order": "antiferromagnetic"}, "notes_on_the_results": {"notes": ["Under pressure the cell's shape doesn't follow smoothly, so the numbers that follow may be far off, and don't count as results. With 2% less and more volume (steps of 0.02 in ln V), and the shape and atoms relaxed, in the same magnetic order, the pressure changes by +1.42 and −1.56 GPa, which is a bulk modulus of 74.4 GPa. Each 1% of volume changes a by 0.45%, b by 0.48% and c by 0.16%, and the angles too. The r²SCAN gap changes by +10 meV when squeezed and by −12 meV when stretched, so dE/d ln V is −0.56 eV and dE/dP is 7.5 meV per GPa. The least direct gap changes by +13 meV when squeezed and by −14 meV when stretched, so its dE/d ln V is −0.68 eV and its dE/dP is 9.1 meV per GPa. The integral of the spin density's size, which is 0.10 μB per atom, changes by +0.36% when squeezed and by −0.33% when stretched, so d ln m/d ln V is −0.17.", "The remaining notes are on the crystal's structure and ground state.", "Without a U, the gap in r²SCAN of a compound with moments on an open d shell can be several times too narrow."]}, "run_times": {"this_property": ["r²SCAN relaxation in a fixed cell, 9 runs (40 atoms, 72 k-points, spin-polarised): from 1.8 min (3 steps) to 4.4 min (7 steps) on 16 vCPUs (Intel Xeon), summing to 24 min.", "r²SCAN single point with band energies, 3 runs (40 atoms, 72 k-points, bands at 75 k-points, spin-polarised): 59 s to 4.8 min each on 16 vCPUs, summing to 7.2 min.", "Together these used 8.2 vCPU-hours."]}}